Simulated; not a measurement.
{"formula": "Cs2NaTbCl6", "space_group": "Fm-3m", "property": "Seebeck coefficient against doping and temperature", "of": {"carriers": "holes"}, "method": {"name": "Boltzmann equation at a constant relaxation time, on HSE06's bands without spin–orbit coupling, as our own script fitted them to its levels and r²SCAN's", "program": "Our DFT code and BoltzTraP2 26.3.1", "known_error": "In our only tests with gaps over 1 eV in r²SCAN, on three oxides and TiCoSb, whose gaps reach 2.2 eV, it fell short of all 14 measured coefficients, typically by a third. Those tests were with spin–orbit coupling."}, "notes": ["BoltzTraP2 interpolated the bands from 41 k-points that symmetry leaves distinct, and misses further points near the edges by about 2 meV.", "Each mass is that of one parabolic band with as many holes and the same conductivity or Seebeck coefficient.", "While one sign of carrier conducts, the coefficient depends on how the relaxation time changes with energy, and not on its length. The second set of values has scattering in proportion to the density of states, which in doped crystals missed measurements by more, nearly always falling short, and sometimes had the wrong sign.", "Doping only moves the Fermi level in the static crystal's bands, which is crude at 10²¹ per cm³. Phonon drag and polarons are left out, and whether the crystal can be so doped or so heated isn't calculated.", "The remaining notes are on the crystal's structure and ground state.", "Tb is calculated as trivalent, with its 4f electrons held in the core, so their moment and levels are left out. Its PAW file is pslibrary's, regenerated with an added f projector that was set by agreement with VASP.", "The gap in r²SCAN+rVV10 is usually too narrow, but the 4f levels that are left out, above all Pr's and Tb's, can really lie inside a wide gap, and make the real one narrower still."], "caution": "Some of these results are doubtful; see the notes after them.", "structure": {"cell": {"a": 10.658}, "sites": [["Cs", "8c", 0.25, 0.25, 0.25], ["Na", "4a", 0, 0, 0], ["Tb", "4b", 0.5, 0.5, 0.5], ["Cl", "24e", 0.2535, 0, 0]], "relaxed_in": "r²SCAN+rVV10", "starting_structure": "a calculated one from the Materials Project"}, "values": {"net_doping_per_cm3": [1e+18, 1e+19, 1e+20, 1e+21], "seebeck_coefficient_microvolt_per_K": {"300 K": [746, 548, 350, 153], "600 K": [802, 603, 405, 206], "900 K": [838, 640, 441, 244]}, "seebeck_coefficient_with_scattering_by_density_of_states_microvolt_per_K": {"300 K": [730, 532, 335, 145], "600 K": [783, 585, 386, 186], "900 K": [812, 613, 415, 215]}, "conductivity_over_relaxation_time_1e18_per_ohm_m_s": {"300 K": [0.012, 0.12, 1.2, 12], "600 K": [0.011, 0.11, 1.1, 10], "900 K": [0.0092, 0.092, 0.91, 8.8]}, "fermi_level_below_the_valence_band_top_eV": {"300 K": [-0.17, -0.11, -0.05, 0.03], "600 K": [-0.38, -0.26, -0.14, -0.01], "900 K": [-0.61, -0.43, -0.25, -0.06]}, "conductivity_mass_in_electron_masses": {"300 K": [2.3, 2.3, 2.3, 2.4], "600 K": [2.6, 2.6, 2.6, 2.7], "900 K": [3.1, 3.1, 3.1, 3.2]}, "seebeck_mass_in_electron_masses": {"300 K": [7.1, 7.1, 7.0, 6.3], "600 K": [5.4, 5.4, 5.4, 5.1], "900 K": [4.8, 4.8, 4.8, 4.6]}, "highest_power_factor_over_relaxation_time_1e10_W_per_m_K2_s": {"300 K": 28, "600 K": 45, "900 K": 52}, "doping_at_that_power_factor_per_cm3": {"300 K": 8e+20, "600 K": 1e+21, "900 K": 1e+21}, "seebeck_coefficient_at_that_power_factor_microvolt_per_K": {"300 K": 172, "600 K": 206, "900 K": 244}, "gap_of_these_bands_eV": 6.55}, "ground_state": {"method": "r²SCAN+rVV10", "program": "our DFT code", "energy_above_hull_meV_per_atom": 0, "magnetic_order_without_4f_moments": "none"}, "notes_on_the_results": {"notes": ["The bands are r²SCAN's, corrected by a fit to HSE06's own levels at 42 k-points. Near the edges the fit misses a point that is left out of it by about 2 meV, on average.", "The bands have a gap of 6.55 eV, against a gap of 5.69 eV in r²SCAN. The 4f electrons of Tb are held in the core. That leaves out their moments, which would scatter the carriers, and their levels, which may lie in the gap and trap them.", "Within 0.3 eV of their top, the valence bands have maxima at Γ (one valley, shared by 3 bands), at Γ (one valley, shared by 3 bands, 0.19 eV lower) and at a point near k = (0.71, 0.49, 0.04) (6 valleys, 0.26 eV lower). Here k is in the reciprocal axes of the conventional cell. Valleys with a barrier of under 15 meV between them count as one.", "These bands leave out spin–orbit coupling, which our DFT code can't give with the PAW files that we made to hold 4f in the core. It would change the coefficient wherever it splits or moves a band's edge, and may well split the holes', which several bands share. In VASP's r²SCAN, the bands have a gap of 5.64 eV with it, and a gap of 5.72 eV without.", "The highest power factor is sought among the dopings of 10¹⁷ to 10²¹ per cm³ that give the coefficient the carriers' own sign, and leave the Fermi level within 0.5 eV of the gap. At 600 and 900 K it is still rising at one of those limits."]}, "run_times": {"this_property": ["Our DFT code, r²SCAN single point, 2 runs (10 atoms): 5 s (3×3×3 k-mesh) and 7 s (5×5×5 k-mesh) on 4 vCPUs (AMD EPYC).", "Our DFT code, r²SCAN single point with band energies, 5 runs (10 atoms, 3×3×3 k-mesh): from 5 s (bands at 2 k-points) to 15 s (bands at 51 k-points) on 4 vCPUs (AMD EPYC), summing to 41 s.", "Gaussian-process model of a hybrid's correction to the bands, 3 runs: 1 to 2 s each on 4 vCPUs (Intel Xeon), summing to 4 s.", "Our DFT code, HSE06 single point with band energies, 2 runs (10 atoms, 16 k-points, light settings): 62 s (bands at 11 k-points) and 96 s (bands at 28 k-points) on 16 vCPUs (AMD EPYC).", "BoltzTraP2, band interpolation and Boltzmann transport (10 atoms, 17 bands, 41 irreducible k-points): 6 s on 4 vCPUs (Intel Xeon).", "BoltzTraP2, band interpolation and search for valleys (10 atoms, 17 bands, 41 irreducible k-points): 3 s on 4 vCPUs (Intel Xeon).", "Together these used 47 vCPU-minutes."]}}